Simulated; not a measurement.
{"fragment": "AlH3(N(CH3)3)", "formula": "AlC3H12N", "covered_by": "I*, 9 in the cell, or 6.4 a nm²", "face": "Al₃Ti(110)", "about": "Part of a network of reactions for the thermal atomic layer deposition of Al3Ti on itself. The slab was cut from the crystal at rev-vdW-DF2's lattice (a = 3.833, c = 8.610 Å), and is 8.1 Å thick, with its lowest 57% of atoms held and Al outermost. In rev-vdW-DF2 it had the lowest surface energy of 23 endings of 9 low-index faces that aren't polar, each in its smallest cell, at chemical potentials midway between those of the film's equilibria with its two neighbouring solids. In rev-vdW-DF2's tests of this slab with Cl, CO and an adatom, a finer k-mesh than the energies' moved an energy of adsorption by up to 0.03 eV (1.9%), a wider cell (where the site was the same) by 0.007 eV (0.5%), and more held layers by 0.07 eV (4.5%), where the percentages are of those energies' mean size.", "method": "Plane-wave PAW DFT in our DFT code. rev-vdW-DF2 made the structures and vibrations, from starts that learned potentials proposed, and r²SCAN+rVV10, optB88-vdW and RPBE are single points on those structures. optB88-vdW is close kin to rev-vdW-DF2, so their agreement shows little. RPBE has no dispersion, so it binds large fragments too weakly, to the slab and to each other. A star marks what is adsorbed. Energies are electronic, with no zero-point energy unless they say so. PET-MAD ran with D3 dispersion. The slab is Al66Ti18, with its lowest 48 atoms held, in a cell of 1.40 nm² by 30 Å, with a dipole correction. Its k-mesh is 2×2 shifted for structures and 3×3 shifted for energies, which are extrapolated from a Gaussian smearing of 0.2 eV. Each energy had a search for lower electronic states. rev-vdW-DF2's also tested for a magnet, and the other methods have spin only where it found one. In a bond or a structure the slab's atoms are marked (s) and the layer's (l), and z is from the slab's highest atom under the layer alone. Atoms count as bonded within 1.22 times the sum of their covalent radii plus 0.1 Å, and hollows of different stacking aren't told apart. Wavenumbers are with the slab held still, so by the reduced mass the stretch of a bond to one of its atoms is too low, by up to about half where that atom is much the lighter. The layer is held still too, so the stretch of a heavy atom's bond to one of its light atoms can be several times too low. The layer's copies are spectators, and whatever the equation names is added to them. Every structure has that same count, which stay whole on the slab but are arranged anew, and its energy is taken against the layer alone, as its own search arranged it, which needn't be the lowest way. What is added can squeeze the spectators into the rest of a small cell, which can cost more than on a wide face at this coverage. Only a metal atom that is added, bare or in a complex, may bond to spectators, and not if one of its ligands is their like. Any other bond to one counts as another species, and so as another step. Whether such a layer would form, or last at a process's temperature, isn't tested here.", "the_layer_alone_in_rev-vdW-DF2": {"copies_by_their_bonds": {"I to 1 Al": 3, "I to 1 Al and 1 Ti": 2, "I to 2 Al and 1 Ti": 2, "I to 2 Al": 2}}, "known_errors": ["Against 9 binding energies of H, O and small molecules on Ru, Rh and Ir, derived from measurements, the mean absolute error was 0.33 eV (29% of the mean size) in rev-vdW-DF2, 0.49 (43%) in r²SCAN+rVV10, 0.33 (29%) in optB88-vdW and 0.29 (25%) in RPBE. In rev-vdW-DF2, all of them were too strong. RPBE's error is mostly that of NH₃ and two alkanes, which it binds too weakly or not at all. In rev-vdW-DF2, 7 differences between them of over 0.2 eV (0.61 on average) were 25% off, and 100% had the right sign. So rev-vdW-DF2 missed our pass mark (0.2 eV and 25%, with differences under 50% off and 85% right in sign). Trends between faces are barely tested. No measured case had a halogen, a precursor or a large ligand, or was on Mo or a compound.", "In all 26 whole reactions that were checked against tabulated enthalpies (of metal halides, carbonyls and RuO₄), all four methods put the way from the gaseous precursor to the film too far uphill, by a mean 1.6 to 1.9 eV a molecule (47% to 57% of the mean size). Their spread doesn't show this error, and how it's shared among the steps is unknown.", "That check is of clean faces. Among spectators only two values were checked, water's binding among O on Ru and CO's barrier to burning among O on Rh (with 0.44 of a layer, against the measured 0.5), and the mean absolute error was 0.18 eV (20% of the mean size) in rev-vdW-DF2, 0.33 (37%) in r²SCAN+rVV10, 0.18 (21%) in optB88-vdW and 0.27 (30%) in RPBE. These are too few for a pass.", "A lower arrangement may exist. A fragment that is no step's reactant has seldom had such a start.", "Of 161 random states and tops on covered faces, a search twice as long from another seed found one lower by over 0.1 eV for 29 (18%), by 1.12 eV at most, and only a higher one for 25. It found one for 1 of the 2 that had none.", "In 14 random cases with no spin in the narrower cells, VASP's r²SCAN+rVV10 gave the saddles' heights over their two ends within 0.008 eV of this program's on average (1.0% of their mean size), and 0.04 eV at worst."], "search": "The learned potential PET-MAD relaxed 56 starts, and then 72 changes to the lowest. The starts brought the free molecule down onto the layer or into a hole in it, or took its poses from the clean face, so a lower form may lie behind a barrier. One more lay on top of the layer, with its bonds held until DFT took over. Some were set aside, as a spectator rose out of contact with the slab (3 starts); one of the slab's atoms left its site (3 starts); it broke up (2 starts). Another learned potential relaxed the lowest again. DFT relaxed 6 of the proposed structures.", "reaction": "AlH3(N(CH3)3)(g) → AlH3(N(CH3)3)*", "its_energy_eV": {"covered": {"rev-vdW-DF2": -1.25, "r²SCAN+rVV10": -1.35, "optB88-vdW": -1.21, "RPBE": 0.26, "range": "1.61 eV, 158% of their mean size (0.14 eV without RPBE)", "signs": "differ, but only by RPBE's"}, "clean": {"rev-vdW-DF2": -1.46, "r²SCAN+rVV10": -1.67, "optB88-vdW": -1.39, "RPBE": -0.62}}, "rise_from_the_clean_face_eV": {"rev-vdW-DF2": 0.2, "r²SCAN+rVV10": 0.32, "optB88-vdW": 0.17, "RPBE": 0.88, "range": "0.71 eV, 181% of their mean size (0.15 eV without RPBE)", "signs": "agree"}, "in_rev-vdW-DF2": {"bonded": "Al to 2 Al; H to 1 Al (×2); H to 1 Ti; Al to a spectator's I (×2)", "bonded_on_the_clean_face": "Al to 4 Al and 1 Ti; H to 1 Al (×3)", "bonds_to_the_slab_Å": {"Al1–Al(s)": [2.98, 3.02], "H15–Al(s)": [1.8], "H16–Ti(s)": [1.86], "H17–Al(s)": [1.76]}, "own_bonds_Å": {"Al1–N6": 2.12, "C2–N6": 1.49, "N6–C7": 1.49, "N6–C11": 1.49, "Al1–H15": 1.69, "Al1–H16": 1.87, "Al1–H17": 1.73}, "bader_charge_e": -0.1, "bader_charges_e": {"Al1": 2.21, "C2": 0.28, "N6": -1.12, "C7": 0.27, "C11": 0.27}, "work_function_eV": {"the_layer_alone": 5.03, "with_it": 3.97}, "wavenumbers_cm-1": "62 94 104 126 176 202 250 264 284 297 315 321 420 424 434 504 563 611 744 801 968 973 1030 1062 1080 1087 1135 1210 1216 1220 1330 1389 1389 1424 1426 1428 1430 1440 1451 1454 1459 1573 2928 2935 2939 3011 3019 3022 3044 3060 3061", "to_the_nearest_spectators_Å": ["Al1–I(l) 2.71", "Al1–I(l) 2.75", "H15–I(l) 2.94"], "structure_Å": "Al1 0.00 0.00 2.04; C2 -0.04 -0.34 5.09; H3 0.92 0.19 5.09; H4 -0.56 -0.14 6.04; H5 0.13 -1.41 4.99; N6 -0.88 0.15 3.96; C7 -1.23 1.57 4.24; H8 -0.32 2.18 4.30; H9 -1.88 1.96 3.44; H10 -1.78 1.63 5.20; C11 -2.14 -0.64 3.92; H12 -1.89 -1.70 3.74; H13 -2.68 -0.54 4.87; H14 -2.78 -0.28 3.11; H15 -0.99 1.25 1.49; H16 0.75 -0.16 0.34; H17 -1.15 -1.08 1.31; Al(s) -0.65 -1.87 -0.19; Al(s) -0.64 2.06 -0.08; Ti(s) 0.76 0.17 -1.49; I(l) 1.31 -2.33 2.54; I(l) 2.14 1.63 2.62; I(l) -0.80 4.19 1.61"}, "notes": ["AlH3(N(CH3)3)* is bound differently on the clean face (Al to 4 Al and 1 Ti; H to 1 Al (×3)), so the two faces' values are of unlike states."], "doubts": ["Some of these results are doubtful; see the notes after them."], "notes_on_the_results": {"doubts": ["In rev-vdW-DF2 2 of 6 starts of AlH3(N(CH3)3)* didn't stay as they were. The lowest of those became AlH2(N(CH3)3)* + H*, 0.34 eV above the given state, which may be short-lived."]}, "run_times": ["a search for a fragment's layers with the learned potential PET-MAD (102 atoms): 2,331 s on 16 vCPUs (AMD EPYC).", "anneals by molecular dynamics, and relaxations with a learned potential, and not DFT (93 atoms): 126 s on one shared H100.", "relaxations with a learned potential, and not DFT, 2 runs (93 to 110 atoms): 2 to 3 s each on one shared H100.", "rev-vdW-DF2 relaxation of a slab in our DFT code, 11 runs (93 to 110 atoms): 80 to 860 s each on 16 vCPUs (AMD EPYC, Intel Xeon).", "rev-vdW-DF2 single point on a slab in our DFT code, with a search for lower electronic states, 5 runs (93 to 110 atoms): 39 to 720 s each on 16 vCPUs (AMD EPYC, Intel Xeon).", "a search for a fragment's poses with the learned potential PET-MAD (101 atoms): 839 s on 16 vCPUs (AMD EPYC).", "a search for a fragment's poses among spectators with the learned potential PET-MAD (110 atoms): 1,231 s on 16 vCPUs (Intel Xeon).", "r²SCAN+rVV10 single point on a slab in our DFT code, with a search for lower electronic states, 3 runs (93 to 110 atoms): 133 to 213 s each on 16 vCPUs (AMD EPYC).", "optB88-vdW single point on a slab in our DFT code, with a search for lower electronic states, 3 runs (93 to 110 atoms): 44 to 89 s each on 16 vCPUs (AMD EPYC).", "RPBE single point on a slab in our DFT code, with a search for lower electronic states, 3 runs (93 to 110 atoms): 58 to 75 s each on 16 vCPUs (Intel Xeon).", "rev-vdW-DF2 force constants of an adsorbate by finite differences in our DFT code, 3 runs (110 atoms): 489 to 1,300 s each on 16 vCPUs (AMD EPYC, Intel Xeon).", "rev-vdW-DF2 relaxation with a molecule's height held in our DFT code, with the learned potential PET-MAD choosing the steps, 2 runs (110 atoms): 222 to 288 s each on 16 vCPUs (Intel Xeon)."]}